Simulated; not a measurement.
{"formula": "CsH2AsO3S", "space_group": "Cm", "property": "relaxed structure and formation energy", "method": {"name": "r²SCAN", "program": "dft", "known_error": "On oxides and halides in our tests, it missed measured formation enthalpies by 0.07 eV per atom and volumes by 1% on average. Its competing phases and elements may have used any of our builds. Put on one zero, their energies agreed within 0.13 meV per atom in nine of ten, but about one magnetic run in fifty ended in another state."}, "notes": ["A learned potential took the relaxation's first steps, and DFT finished it. No distortion of lower symmetry was looked for, except any that an order of spins or orbitals brings, so the crystal may be unstable against one.", "The hull is built from a list of measured and predicted phases of these elements, in the same method. Most of those were relaxed by a learned potential and then loosely by DFT, which in a few left the potential's cell as it was.", "The formation energy leaves out zero-point energy, which matters with so much hydrogen.", "A label such as O1 counts that element's sites, in the structure's order.", "Our list of phases has no other structure of this formula, so none was compared.", "The gap in r²SCAN is typically 20 to 30% too narrow, by our tests."], "values": {"formation_energy_eV_per_atom": -1.264, "energy_above_hull_meV_per_atom": 43, "cohesive_energy_eV_per_atom": 3.73, "band_gap_eV": 4.03, "gap_is_direct": false, "least_direct_gap_eV": 4.06, "density_g_per_cm3": 3.34, "volume_Å3_per_atom": 18.0, "magnetic_order": "none", "dimensions_of_bonding": 3, "is_polar": true, "nearest_neighbours_Å": {"H–O": 1.01, "As–O": 1.68, "As–S": 2.09, "Cs–O": 3.19}, "neighbours": {"Cs": "5 O (2 at 3.19, 1 at 3.25 and 2 at 3.26 Å) and 4 S (2 at 3.59, 1 at 3.65 and 1 at 3.68 Å)", "H": "1 O at 1.01 Å, facing 1 O at 1.61 Å (O–H···O 168°)", "As": "3 O (1 at 1.68 and 2 at 1.74 Å) and 1 S at 2.09 Å [AsO₃S tetrahedron, angles 99 to 117°]", "O1": "2 H at 1.61 Å (bonded to other atoms), 1 As at 1.68 Å and 1 Cs at 3.25 Å", "O2": "1 H at 1.01 Å, 1 As at 1.74 Å and 2 Cs at 3.19 and 3.26 Å", "S": "1 As at 2.09 Å and 4 Cs (2 at 3.59, 1 at 3.65 and 1 at 3.68 Å)"}, "shortest_distances_of_other_pairs_Å": {"Cs–As": 4.02}, "lowest_mixture_of_other_formulas": [{"formula": "Cs2SO4", "space_group": "Pnma", "share_of_atoms": 0.438, "formation_energy_eV_per_atom": -2.043, "structure_is_from": "the Materials Project"}, {"formula": "H2O", "space_group": "Cmc2_1", "share_of_atoms": 0.375, "formation_energy_eV_per_atom": -1.045, "structure_is_from": "the Materials Project"}, {"formula": "As4S4", "space_group": "P2_1/c", "share_of_atoms": 0.125, "formation_energy_eV_per_atom": -0.169, "structure_is_from": "the Materials Project"}, {"formula": "As", "share_of_atoms": 0.062}], "energy_above_that_mixture_meV_per_atom": 43}, "structure": {"cell": {"a": 6.894, "b": 6.721, "c": 6.454, "beta": 105.63}, "sites": [["Cs", "2a", 0, 0, 0], ["H", "4b", 0.164, 0.1971, 0.5882], ["As", "2a", 0.4942, 0, 0.5015], ["O", "2a", 0.2521, 0, 0.5048], ["O", "4b", 0.1064, 0.3025, 0.6658], ["S", "2a", 0.5532, 0, 0.2009]], "relaxed_in": "r²SCAN", "before_relaxation": {"source": "a calculated one from the Alexandria database", "space_group": "Cm", "cell": {"a": 7.043, "b": 6.743, "c": 6.609, "beta": 105.85}, "sites": [["Cs", "2a", 0, 0, 0], ["H", "4b", 0.1728, 0.1938, 0.5853], ["As", "2a", 0.5005, 0, 0.4993], ["O", "2a", 0.2593, 0, 0.5061], ["O", "4b", 0.114, 0.2997, 0.6625], ["S", "2a", 0.5483, 0, 0.1983]]}}, "notes_on_the_results": {"notes": ["The formation energy is relative to bcc Cs, H₂ molecules, black As (not its usual form), O₂ molecules and orthorhombic S₈.", "No moments survive from a start with parallel spins.", "The band gap is indirect, from the zone-boundary point k = (0, 0, 0.5) to Γ. The least direct gap lies at Γ. Here k is in the reciprocal axes of the conventional cell."]}, "run_times": {"relaxation_and_ground_state": ["The learned potential PET-MAD, first guess at the structure, which DFT may not use (8 atoms): 14 s on 4 vCPUs (AMD EPYC).", "r²SCAN single point, 2 runs (8 atoms): 15 s (300 k-points) and 22 s (75 k-points, spin-polarised) on 4 vCPUs (Intel Xeon).", "r²SCAN relaxation (8 atoms, 75 k-points, 6 steps): 17 s on 4 vCPUs (Intel Xeon).", "r²SCAN single point with band energies, 2 runs (8 atoms, 75 k-points): 9 s (bands at 21 k-points) and 21 s (bands at 130 k-points) on 4 vCPUs (Intel Xeon).", "Together these used 6.5 vCPU-minutes."]}}